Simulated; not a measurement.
{"formula": "KLiPu2Cl8", "space_group": "P2/m", "property": "Bader charges", "method": {"name": "r²SCAN+U (U = 1 eV on Pu), with Bader's analysis of the density", "program": "our DFT code", "known_error": "In our tests on over 100 crystals, our DFT code's and VASP's mean charges of an element differed by 0.01 e in the median, and by about 0.3 e at most, in perchlorates, where our DFT code's match a calculation with all the electrons."}, "notes": ["A Bader charge is not an oxidation state: in a salt it's usually smaller, and in an alloy it also counts how the atoms share the space.", "Our own script averages the atoms' charges, and gives any maximum of the density on a bond between two like atoms of a non-metal or metalloid to those atoms.", "The values leave out spin–orbit coupling.", "The remaining notes are on the crystal's structure and ground state.", "With spin–orbit coupling a gap in r²SCAN+U is usually too narrow, so it needn't be nearer the real one than the gap without.", "r²SCAN+U can choose the wrong magnetic order, or give one to a crystal that really has none."], "caution": "The crystal's structure or ground state is in some doubt; see the notes after the results.", "structure": {"cell": {"a": 6.392, "b": 8.6, "c": 6.57, "beta": 94.36}, "sites": [["K", "1a", 0, 0, 0], ["Li", "1b", 0, 0.5, 0], ["Pu", "2l", 0.5, 0.2589, 0.5], ["Cl", "2m", 0.2864, 0, 0.6393], ["Cl", "2n", 0.2775, 0.5, 0.6605], ["Cl", "4o", 0.2314, 0.284, 0.1686]], "relaxed_in": "r²SCAN+U (U = 1 eV on Pu)", "starting_structure": "a calculated one from the Alexandria database"}, "values": {"mean_charges_e": {"K": 0.86, "Li": 0.93, "Pu": 2.08, "Cl": -0.74}, "mean_basin_volumes_Å3": {"K": 20.9, "Li": 4.2, "Pu": 21.0, "Cl": 35.6}}, "ground_state": {"method": "r²SCAN+U", "program": "our DFT code", "energy_above_hull_meV_per_atom": 68, "magnetic_order": "antiferromagnetic"}, "notes_on_the_results": {"notes": ["The basins leave out 2% of the cell, where the density is under 0.001 electrons per bohr³.", "The remaining notes are on the crystal's structure and ground state.", "The ground state's moments on plutonium are the spins alone, without the orbital moments that spin–orbit coupling brings. The real moments on plutonium, and their order, may be quite different, or they may vanish."]}, "run_times": {"this_property": ["Our DFT code, r²SCAN+U single point with Bader charges (12 atoms, 108 k-points, spin-polarised): 87 s on 16 vCPUs (Intel Xeon)."]}}